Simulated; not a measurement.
{"material": "amorphous Ti₄₉Hf₂₈Ta₂₃ oxide", "nominal_atomic_percent": {"Hf": 8.99, "O": 67.9, "Ta": 7.38, "Ti": 15.73}, "how_its_cells_were_made": "The learned potential PET-MAD-S 1.6 cooled 6 melts of about 100 atoms (starting temperature 3600 to 4400 K) at 80 to 97 K/ps, with its pressure corrected to DFT's, to 45% of their starting temperature, and then to 300 K in a few ps. VASP, in r²SCAN+rVV10 without spin, then relaxed each glass's atoms and volume at 0 K. Springs kept the hot anions from pairing. So fast a quench leaves more disorder than a real glass has, and the composition may really crystallise or unmix.", "cell": "Number 1 of 6. One cell's values scatter about the glass's.", "atoms_in_the_cell": {"Hf": 9, "O": 70, "Ta": 8, "Ti": 16}, "structure": {"method": "A learned potential's quench, last relaxed in r²SCAN+rVV10 by our DFT code.", "cubic_cell_side_angstrom": 10.771, "positions_angstrom": {"Hf": [[10.37, 2.45, 3.4], [8.23, 5.6, 4.26], [2.57, 5.94, 1.37], [6.74, 2.89, 0.79], [4.47, 10.02, 8.08], [1.11, 1.11, 8.37], [9.69, 5.24, 0.69], [10.13, 9.5, 0.69], [10.62, 7.6, 6.35]], "O": [[8.18, 5.27, 6.34], [5.69, 9.37, 6.61], [8.19, 5.78, 1.99], [9.88, 2.71, 6.25], [9.08, 8.94, 6.58], [3.77, 8.32, 9.08], [1.35, 8.07, 7.85], [4.9, 1.28, 5.19], [0.26, 10.61, 7.01], [0.14, 9.95, 9.37], [1.46, 9.75, 0.48], [7.24, 2.45, 5.54], [5.93, 4.65, 0.81], [9.78, 1.45, 8.79], [6.02, 7.16, 2.57], [8.52, 9.53, 9.54], [5.04, 1.12, 7.86], [2.65, 10.62, 8.86], [2.85, 10.4, 3.82], [1.27, 2.18, 10.3], [9.11, 3.98, 3.81], [7.33, 7.43, 7.85], [5.47, 5.52, 8.14], [2.33, 7.8, 2.41], [6.62, 7.69, 10.61], [0.27, 5.64, 6.88], [3.95, 9.39, 1.09], [3.44, 1.28, 1.36], [9.77, 7.01, 4.48], [0.25, 4.98, 9.9], [2.19, 1.42, 6.62], [6.97, 0.71, 1.14], [5.32, 2.0, 10.59], [9.7, 0.72, 0.69], [6.25, 4.91, 4.22], [0.88, 3.15, 8.07], [7.98, 0.4, 7.3], [2.49, 4.08, 6.2], [0.87, 3.64, 4.55], [6.38, 2.57, 2.75], [1.06, 1.52, 2.24], [5.05, 3.59, 6.4], [6.92, 9.92, 4.59], [6.91, 7.24, 5.08], [4.03, 5.89, 5.6], [2.49, 5.52, 8.42], [2.79, 4.25, 0.2], [8.78, 1.17, 3.36], [7.52, 3.46, 8.27], [0.45, 0.92, 4.54], [0.91, 8.81, 5.15], [4.47, 8.31, 4.38], [0.37, 6.18, 1.9], [1.61, 7.26, 10.32], [4.26, 6.69, 0.55], [5.42, 10.63, 2.82], [9.88, 7.23, 8.39], [8.47, 9.38, 2.04], [5.4, 10.11, 9.98], [9.57, 7.54, 0.22], [8.55, 3.33, 0.03], [3.53, 3.18, 8.39], [3.92, 3.32, 4.03], [0.29, 9.15, 2.54], [10.51, 3.45, 1.41], [3.43, 10.07, 6.22], [3.79, 5.8, 3.05], [2.09, 4.17, 2.46], [8.13, 5.7, 9.77], [1.53, 6.32, 4.43]], "Ta": [[7.54, 10.69, 2.87], [4.81, 10.11, 4.71], [8.27, 2.25, 7.05], [7.32, 5.41, 8.01], [2.58, 4.7, 4.31], [1.58, 10.6, 5.41], [5.74, 3.06, 4.43], [5.04, 0.38, 0.81]], "Ti": [[3.97, 4.98, 7.17], [0.52, 7.39, 3.31], [1.82, 8.97, 9.43], [6.57, 6.28, 1.13], [2.24, 9.56, 2.14], [9.41, 10.28, 8.07], [7.27, 8.57, 6.15], [0.8, 6.4, 8.86], [4.03, 2.08, 6.82], [5.11, 6.65, 4.09], [2.17, 3.89, 9.31], [0.58, 3.9, 6.41], [2.11, 2.56, 1.34], [8.39, 7.7, 9.54], [10.04, 2.2, 10.67], [4.78, 8.24, 10.61]]}}, "density": {"method": "The volume that VASP's r²SCAN+rVV10 gave after the learned potential's quench.", "known_error": "It was 4% from the measured density (root mean square) in 45 oxide glasses and dense films.", "g_per_cm3": 6.56}, "thermal_conductivity": {"method": "Calculated by the harmonic theory of Allen and Feldman, in r²SCAN+rVV10 without spin, by our plane-wave PAW DFT code. That relaxed the cell's atoms again at its volume, to 0.003 eV/Å, and found its force constants by perturbation theory, at 500 eV and Γ. They were interpolated to 4×4×4 wavevectors, with the long-ranged forces of the Born charges. A mode's diffusivity sums its couplings to the others by the heat flux, and we gave that sum's delta function a Gaussian's standard deviation of 1.1 meV, which is four spacings of the lower half of the modes. The modes have Bose–Einstein statistics, and the structure is frozen at every temperature. Anharmonicity, the long free paths of sound waves, any electrons' heat and a film's interfaces are left out.", "known_error": "It usually reads low, and it failed its check on films. For about 55 bulk oxide glasses at room temperature, it gave a median 0.8 of the measured value, and 0.65 to 1.1 for eight in ten. About a quarter of those were measured as diffusivities, which we multiplied by our own heat capacities. For 19 oxide and nitride films the median was 0.8 too, but that range was 0.5 to 1.6, and it predicted the changes between one laboratory's films no better than assuming none. In–Zn and In–Ga–Zn oxides read 0.45 to 0.75, and no oxide of Hf or Zr could be checked. Other temperatures are nearly unchecked, and the cold values can be much lower still, as Si₃N₄'s was at 100 K.", "at_300_k_w_per_m_k": 0.85, "along_x_y_and_z_at_300_k_w_per_m_k": [0.84, 0.862, 0.849], "by_temperature_w_per_m_k": {"100 K": 0.389, "150 K": 0.557, "200 K": 0.684, "250 K": 0.779, "300 K": 0.85, "400 K": 0.943, "500 K": 0.997, "600 K": 1.03}}, "dielectric_response": {"method": "Perturbation theory in r²SCAN+rVV10 by our DFT code, on a shifted 2×2×2 mesh, with the ions' part from the harmonic modes at Γ. One soft mode can dominate that part in a cell.", "known_error": "These weren't themselves checked against measurements. In 356 oxide cells both constants were a median 2% above those of a method in VASP, whose static constant erred by about 25% against measured oxides. That one was 1.6 to 1.8 times too high for five of nine films with much La or Zr, and only 0.4 to 0.6 of the four highest measured constants, those of Nb₂O₅, SrTa₂O₆, LaLuO₃ and a bismuth borate.", "electronic_dielectric_constant": 4.91, "static_dielectric_constant": 26.5, "mean_born_charges_e": {"Hf": 5.47, "O": -2.57, "Ta": 6.18, "Ti": 5.09}}, "run_times": ["r²SCAN+rVV10 relaxation, perturbation theory with a field and Allen–Feldman sums in our DFT code (103 atoms): 752 s on 16 vCPUs (AMD EPYC)."]}